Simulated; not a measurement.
{"formula": "HfTi2AuC", "space_group": "P4/mmm", "property": "relaxed structure and formation energy", "method": {"name": "r²SCAN", "program": "our DFT code", "known_error": "On alloys and other crystals with few anions or none in our tests, it missed measured formation enthalpies by 0.05 eV per atom and volumes by 1.5% on average. Its competing phases and elements may have used any of our builds. Put on one zero, their energies agreed within 0.13 meV per atom in nine of ten, but about one magnetic run in fifty ended in another state."}, "notes": ["A learned potential took the relaxation's first steps, and DFT finished it. No distortion of lower symmetry was looked for, except any that an order of spins or orbitals brings, so the crystal may be unstable against one.", "The values with spin–orbit coupling rest on a further run, with no atom moved. All the others leave it out. In our tests on six compounds, our DFT code and VASP differed by 0.01 eV per atom on average in the coupling's effect on the formation energy.", "The hull is built from a list of measured and predicted phases of these elements, in the same method. Most of those were relaxed by a learned potential and then loosely by DFT, which in a few left the potential's cell as it was.", "In our tests the cohesive energies of 22 transition metals missed by 0.4 eV per atom on average, and a compound carries its elements' errors in proportion.", "The states at the Fermi level are averaged over about 0.1 eV.", "Our list of phases has no other structure of this formula, so none was compared."], "values": {"formation_energy_eV_per_atom": -0.703, "energy_above_hull_meV_per_atom": 33, "cohesive_energy_eV_per_atom": 6.06, "band_gap_eV": 0.0, "states_at_fermi_level_per_eV_per_atom": 0.37, "unenhanced_sommerfeld_coefficient_mJ_per_K2_per_mol_of_atoms": 0.86, "density_g_per_cm3": 10.36, "volume_Å3_per_atom": 15.49, "magnetic_order": "none", "formation_energy_with_spin_orbit_eV_per_atom": -0.726, "band_gap_with_spin_orbit_eV": 0.0, "states_at_fermi_level_with_spin_orbit_per_eV_per_atom": 0.37, "dimensions_of_bonding": 3, "is_polar": false, "nearest_neighbours_Å": {"Ti–C": 2.09, "Hf–C": 2.21, "Hf–Au": 2.96}, "neighbours": {"Hf": "2 C at 2.21 Å (180° apart), 4 Au at 2.96 Å and 8 Ti at 3.04 Å", "Ti": "2 C at 2.09 Å (180° apart), 4 Ti at 2.96 Å, 4 Hf at 3.04 Å and 4 Au at 3.04 Å", "Au": "4 Hf at 2.96 Å and 8 Ti at 3.04 Å [cuboctahedron]", "C": "4 Ti at 2.09 Å and 2 Hf at 2.21 Å [CTi₄Hf₂ octahedron]"}, "lowest_mixture_of_other_formulas": [{"formula": "Ti3AuC", "space_group": "Pm-3m", "share_of_atoms": 0.667, "formation_energy_eV_per_atom": -0.721, "structure_is_from": "Alexandria"}, {"formula": "Hf3AuC", "space_group": "Cmcm", "share_of_atoms": 0.333, "formation_energy_eV_per_atom": -0.766, "structure_is_from": "OQMD"}], "energy_above_that_mixture_meV_per_atom": 33}, "structure": {"cell": {"a": 4.185, "c": 4.421}, "sites": [["Hf", "1a", 0, 0, 0], ["Ti", "2e", 0, 0.5, 0.5], ["Au", "1c", 0.5, 0.5, 0], ["C", "1b", 0, 0, 0.5]], "relaxed_in": "r²SCAN", "before_relaxation": {"source": "a calculated one from the Alexandria database", "space_group": "P4/mmm", "cell": {"a": 4.206, "c": 4.443}, "sites": [["Hf", "1a", 0, 0, 0], ["Ti", "2e", 0, 0.5, 0.5], ["Au", "1c", 0.5, 0.5, 0], ["C", "1b", 0, 0, 0.5]]}}, "notes_on_the_results": {"notes": ["The formation energy is relative to hcp Hf, ω-Ti (lower in r²SCAN than its usual form), fcc Au and graphite.", "No lower state came from starting with parallel or opposed spins."]}, "run_times": {"relaxation_and_ground_state": ["The learned potential PET-MAD, first guess at the structure, which DFT may not use (5 atoms): 11 s on 4 vCPUs (AMD EPYC).", "Our DFT code, r²SCAN single point, 12 runs: from 7 s (5 atoms, 392 k-points, light settings) to 24 s (10 atoms, 200 k-points, spin-polarised, light settings) on 4 vCPUs (AMD EPYC), summing to 2.6 min.", "Our DFT code, r²SCAN relaxation (5 atoms, 490 k-points, 4 steps): 14 s on 4 vCPUs (AMD EPYC).", "Our DFT code, r²SCAN single point with band energies (5 atoms, 588 k-points, bands at 258 k-points): 14 s on 4 vCPUs (AMD EPYC).", "Our DFT code, r²SCAN single point with density of states (5 atoms, 250 k-points, 2,000-point k-mesh for the density of states): 12 s on 4 vCPUs (AMD EPYC).", "Our DFT code, r²SCAN+SOC single point with density of states (5 atoms, 250 k-points, 2,000-point k-mesh for the density of states): 12 s on 16 vCPUs (AMD EPYC).", "Together these used 17 vCPU-minutes."]}}